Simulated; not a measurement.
{"material": "amorphous Ga₀.₉Nb₀.₁O₁.₆ on Si", "family": "amorphous insulators on silicon, germanium and other cubic channels", "design": {"channel": "Si", "host": "Ga", "guest": "Nb", "share": 0.1, "nitrogen": 0}, "what": "one cell of amorphous Ga₀.₉Nb₀.₁O₁.₆", "formula": "Ga41Nb5O74", "method": "Quenched from the melt with the learned potential PET-MAD, which also gave the vibrations, and relaxed with its cell in r²SCAN (our DFT code). The gap with vibrations is from one snapshot, so its difference from the gap at rest is noisy. A gap is at Γ. It passes over one filled level for every 20 anions, and up to as many empty ones that are spread over fewer than ten atoms. The optical permittivity is from r²SCAN in VASP.", "check_against_measurements": {"summary": "This method failed its check, against internal photoemission from one group on 12 channels and photoemission from seven groups on silicon. Between channels, a change in the insulator's conduction edge over the channel's valence edge was 0.68 eV off (root mean square), where 0.5 was allowed and predicting no change gives 0.70. A change of insulator was 0.69 eV off for electrons, against 0.64, and 0.87 for holes, against 0.92. Without silica, both were about twice as far off as predicting no change. Against internal photoemission, the conduction edges of insulators other than silica lay 0.5 eV too low on silicon, on average, and 0.5 eV too high on germanium. Barriers for holes were 0.7 eV too high on average, and Al₂O₃'s and HfO₂'s on silicon 0.9 to 2.3 eV too high. Nine of the alloy channels weren't compared, SiGe among them. The channel's gap, which the barrier for electrons subtracts, is unchecked, as are the density, the permittivity and the bonds.", "properties": {}}, "caveats": ["By our own rule, a cell is partly crystallised if its cations' strongest Bragg peak is over half a perfect crystal's. Glassy ones have 0.15 to 0.4 of it, and some lie between.", "The hybrid's gaps of these glasses can miss those of real films by about 2 eV either way. Silica's is 9.9 eV against a measured 8.9 (Afanas'ev and Stesmans, 2000)."], "quench_ps": 14.4, "partly_crystallised": false, "density_g_cm3": 4.791, "optical_permittivity_zz": 3.391, "gap_ev": {"r2scan": 3.087, "hse06": 4.239, "dielectric_dependent_pbe0": 5.435, "dielectric_dependent_pbe0_with_vibrations": 5.139}, "cations": {"Ga": {"anions_around": 4.512, "median_bond_angstrom": 1.884}, "Nb": {"anions_around": 5.8, "median_bond_angstrom": 2.019}}, "largest_force_left_ev_angstrom": 0.028, "structure_from_learned_potential": {"lattice_angstrom": [[11.604, 0.0, 0.0], [0.0, 11.604, 0.0], [0.0, 0.0, 11.604]], "sites_fractional": [["Ga", 0.8436, 0.5056, 0.168], ["O", 0.4654, 0.1016, 0.9162], ["Ga", 0.0168, 0.4154, 0.2984], ["O", 0.3456, 0.0316, 0.5576], ["O", 0.1509, 0.5819, 0.9461], ["O", 0.9646, 0.7279, 0.8909], ["O", 0.3946, 0.5456, 0.9123], ["Ga", 0.6847, 0.7251, 0.1447], ["O", 0.2357, 0.1464, 0.3822], ["Ga", 0.76, 0.0672, 0.6824], ["O", 0.3528, 0.8297, 0.0506], ["Nb", 0.6581, 0.2691, 0.4527], ["O", 0.5377, 0.6753, 0.1045], ["O", 0.5481, 0.9645, 0.0448], ["Ga", 0.2084, 0.1567, 0.9543], ["O", 0.1043, 0.9151, 0.4699], ["O", 0.6036, 0.2067, 0.0965], ["O", 0.431, 0.8839, 0.8002], ["O", 0.2438, 0.4469, 0.0854], ["O", 0.9494, 0.3655, 0.1618], ["O", 0.8798, 0.4868, 0.3296], ["O", 0.9443, 0.9749, 0.8375], ["O", 0.6083, 0.2726, 0.881], ["O", 0.1104, 0.1755, 0.825], ["O", 0.7304, 0.4331, 0.0713], ["Ga", 0.2054, 0.8841, 0.0699], ["Ga", 0.0166, 0.0294, 0.1539], ["O", 0.1907, 0.1935, 0.1097], ["Ga", 0.4198, 0.7846, 0.4414], ["Ga", 0.2209, 0.3062, 0.4272], ["Ga", 0.6073, 0.2964, 0.6991], ["O", 0.0642, 0.3173, 0.4122], ["Ga", 0.7529, 0.6435, 0.8833], ["O", 0.9869, 0.3501, 0.662], ["O", 0.7261, 0.0697, 0.8411], ["O", 0.1206, 0.681, 0.6432], ["Ga", 0.8423, 0.4118, 0.6231], ["Ga", 0.944, 0.7613, 0.0524], ["O", 0.8385, 0.9286, 0.3881], ["O", 0.8329, 0.3001, 0.4998], ["O", 0.961, 0.8456, 0.6321], ["Ga", 0.3493, 0.3837, 0.178], ["Ga", 0.334, 0.4067, 0.6687], ["O", 0.7648, 0.0439, 0.0605], ["Ga", 0.446, 0.248, 0.8525], ["O", 0.7371, 0.384, 0.7364], ["O", 0.2936, 0.6409, 0.202], ["O", 0.165, 0.5362, 0.4872], ["Ga", 0.255, 0.4555, 0.9252], ["O", 0.5711, 0.6645, 0.6947], ["Ga", 0.0273, 0.6054, 0.5343], ["O", 0.211, 0.4158, 0.7682], ["O", 0.9548, 0.5955, 0.0855], ["O", 0.2489, 0.0011, 0.9611], ["Ga", 0.9059, 0.827, 0.781], ["Ga", 0.8646, 0.0787, 0.9364], ["Ga", 0.5454, 0.9584, 0.2136], ["Ga", 0.6265, 0.3468, 0.1592], ["Ga", 0.9688, 0.2828, 0.0318], ["Ga", 0.9733, 0.2334, 0.5429], ["O", 0.4663, 0.8215, 0.2957], ["O", 0.7556, 0.6272, 0.2438], ["Ga", 0.2449, 0.5626, 0.3405], ["Ga", 0.8237, 0.622, 0.3975], ["Ga", 0.0428, 0.0625, 0.7286], ["O", 0.6545, 0.0625, 0.2817], ["O", 0.6763, 0.1756, 0.6083], ["O", 0.1666, 0.969, 0.6935], ["O", 0.6071, 0.383, 0.5441], ["O", 0.5131, 0.8472, 0.5535], ["O", 0.1082, 0.7626, 0.0883], ["O", 0.1619, 0.9825, 0.1905], ["O", 0.7182, 0.7046, 0.4898], ["O", 0.7746, 0.7302, 0.0157], ["O", 0.1081, 0.5404, 0.2572], ["O", 0.3939, 0.01, 0.214], ["O", 0.5179, 0.1883, 0.4385], ["O", 0.2974, 0.4095, 0.3298], ["O", 0.1095, 0.1621, 0.581], ["Ga", 0.266, 0.6404, 0.5752], ["O", 0.4948, 0.4344, 0.1286], ["Nb", 0.6245, 0.1046, 0.9804], ["Ga", 0.1283, 0.8378, 0.6197], ["Ga", 0.9954, 0.5549, 0.929], ["O", 0.6701, 0.3356, 0.307], ["O", 0.9153, 0.1022, 0.2504], ["Nb", 0.6593, 0.7747, 0.6186], ["Nb", 0.2853, 0.1215, 0.2238], ["O", 0.0424, 0.3833, 0.9287], ["O", 0.3104, 0.2833, 0.9227], ["O", 0.9201, 0.8965, 0.1394], ["O", 0.4733, 0.1913, 0.7026], ["O", 0.962, 0.709, 0.4248], ["O", 0.6791, 0.8632, 0.2111], ["O", 0.8822, 0.5493, 0.56], ["O", 0.767, 0.747, 0.7619], ["O", 0.7229, 0.9228, 0.6332], ["Ga", 0.1576, 0.6011, 0.1108], ["Ga", 0.3906, 0.9096, 0.6565], ["O", 0.3925, 0.2374, 0.2103], ["O", 0.2955, 0.8064, 0.572], ["Ga", 0.5146, 0.545, 0.0171], ["O", 0.85, 0.5156, 0.8756], ["Ga", 0.9493, 0.8627, 0.4702], ["O", 0.3632, 0.5615, 0.6646], ["Ga", 0.0804, 0.3264, 0.7842], ["Ga", 0.1889, 0.0447, 0.5158], ["Ga", 0.4093, 0.948, 0.9423], ["Ga", 0.42, 0.1718, 0.5574], ["O", 0.3522, 0.6438, 0.4327], ["O", 0.0002, 0.1214, 0.0228], ["O", 0.6189, 0.5499, 0.8943], ["O", 0.8405, 0.2513, 0.9405], ["O", 0.316, 0.3008, 0.5541], ["Ga", 0.4885, 0.5595, 0.777], ["Nb", 0.7943, 0.9927, 0.2454], ["O", 0.4747, 0.3968, 0.7501], ["Ga", 0.7477, 0.3807, 0.9032], ["Ga", 0.4076, 0.7416, 0.1697], ["O", 0.9102, 0.1108, 0.6476]]}, "structure_after_r2scan": {"lattice_angstrom": [[11.721, -0.395, 0.026], [-0.395, 11.783, 0.106], [0.026, 0.106, 11.325]], "sites_fractional": [["Ga", 0.8376, 0.5108, 0.1707], ["O", 0.489, 0.1043, 0.9112], ["Ga", 0.0046, 0.4101, 0.2958], ["O", 0.3475, 0.0324, 0.5605], ["O", 0.1441, 0.5823, 0.9435], ["O", 0.9684, 0.7207, 0.8801], ["O", 0.3955, 0.555, 0.9165], ["Ga", 0.6908, 0.732, 0.1526], ["O", 0.2384, 0.1469, 0.3859], ["Ga", 0.7594, 0.0692, 0.6933], ["O", 0.3552, 0.8364, 0.053], ["Nb", 0.6605, 0.2599, 0.4506], ["O", 0.5428, 0.68, 0.1065], ["O", 0.5512, 0.9801, 0.058], ["Ga", 0.2098, 0.1558, 0.9551], ["O", 0.1219, 0.9081, 0.4625], ["O", 0.5964, 0.2114, 0.113], ["O", 0.4349, 0.8918, 0.8033], ["O", 0.2286, 0.4371, 0.0786], ["O", 0.9315, 0.3677, 0.1583], ["O", 0.8778, 0.4878, 0.3313], ["O", 0.947, 0.9585, 0.8313], ["O", 0.6017, 0.2841, 0.8829], ["O", 0.1146, 0.1743, 0.8224], ["O", 0.7133, 0.4549, 0.0767], ["Ga", 0.21, 0.8845, 0.0713], ["Ga", 0.0379, 0.0556, 0.1401], ["O", 0.1671, 0.1673, 0.1141], ["Ga", 0.4194, 0.7884, 0.441], ["Ga", 0.2135, 0.3015, 0.4257], ["Ga", 0.6078, 0.2968, 0.6978], ["O", 0.0593, 0.3093, 0.4044], ["Ga", 0.7515, 0.6484, 0.8858], ["O", 0.9928, 0.3468, 0.6549], ["O", 0.7416, 0.0606, 0.8574], ["O", 0.1235, 0.6773, 0.6412], ["Ga", 0.8483, 0.4007, 0.618], ["Ga", 0.9523, 0.7642, 0.0399], ["O", 0.8575, 0.913, 0.3741], ["O", 0.8352, 0.2892, 0.4957], ["O", 0.9695, 0.8345, 0.6189], ["Ga", 0.3354, 0.378, 0.1672], ["Ga", 0.3339, 0.4026, 0.6727], ["O", 0.7627, 0.0535, 0.0826], ["Ga", 0.4451, 0.2457, 0.8569], ["O", 0.7444, 0.3773, 0.7361], ["O", 0.293, 0.6365, 0.1927], ["O", 0.1642, 0.5305, 0.4877], ["Ga", 0.2526, 0.4728, 0.9231], ["O", 0.5608, 0.6778, 0.692], ["Ga", 0.0316, 0.5999, 0.5284], ["O", 0.2114, 0.4091, 0.7772], ["O", 0.953, 0.5983, 0.0833], ["O", 0.2617, 0.008, 0.9681], ["Ga", 0.9119, 0.8168, 0.7673], ["Ga", 0.8669, 0.0188, 0.9591], ["Ga", 0.5522, 0.963, 0.2237], ["Ga", 0.6152, 0.355, 0.164], ["Ga", 0.9326, 0.2795, 0.0284], ["Ga", 0.974, 0.2277, 0.5401], ["O", 0.4706, 0.8215, 0.2911], ["O", 0.7608, 0.6336, 0.2488], ["Ga", 0.2458, 0.5554, 0.337], ["Ga", 0.827, 0.6191, 0.403], ["Ga", 0.0404, 0.0607, 0.728], ["O", 0.6688, 0.0651, 0.3113], ["O", 0.6712, 0.1692, 0.6184], ["O", 0.1597, 0.9696, 0.6904], ["O", 0.6182, 0.3737, 0.5428], ["O", 0.5204, 0.856, 0.5464], ["O", 0.109, 0.7618, 0.0889], ["O", 0.165, 0.9723, 0.1971], ["O", 0.7272, 0.705, 0.4928], ["O", 0.7801, 0.7378, 0.0172], ["O", 0.106, 0.5338, 0.2565], ["O", 0.4068, 0.0185, 0.2489], ["O", 0.5128, 0.1897, 0.4342], ["O", 0.2929, 0.406, 0.3243], ["O", 0.1071, 0.1562, 0.5747], ["Ga", 0.2659, 0.6376, 0.5768], ["O", 0.4856, 0.4349, 0.1317], ["Nb", 0.6403, 0.1293, 0.9881], ["Ga", 0.1362, 0.8329, 0.6183], ["Ga", 0.9878, 0.5516, 0.925], ["O", 0.6738, 0.3398, 0.3087], ["O", 0.9345, 0.0971, 0.2507], ["Nb", 0.6629, 0.7801, 0.614], ["Nb", 0.2856, 0.1036, 0.2325], ["O", 0.0081, 0.3823, 0.9176], ["O", 0.3168, 0.2753, 0.9316], ["O", 0.9371, 0.9194, 0.0815], ["O", 0.4662, 0.2018, 0.7008], ["O", 0.9731, 0.7009, 0.4155], ["O", 0.6861, 0.8702, 0.2153], ["O", 0.8852, 0.5437, 0.5604], ["O", 0.7665, 0.7454, 0.7567], ["O", 0.7282, 0.9266, 0.6341], ["Ga", 0.1474, 0.604, 0.1106], ["Ga", 0.4054, 0.9132, 0.6532], ["O", 0.37, 0.2323, 0.1862], ["O", 0.3028, 0.8053, 0.5763], ["Ga", 0.5175, 0.5488, 0.0216], ["O", 0.8386, 0.524, 0.8771], ["Ga", 0.9682, 0.8527, 0.4536], ["O", 0.3576, 0.5582, 0.6667], ["Ga", 0.0745, 0.3213, 0.7879], ["Ga", 0.1909, 0.0415, 0.5247], ["Ga", 0.422, 0.9574, 0.9473], ["Ga", 0.4126, 0.1786, 0.5539], ["O", 0.3497, 0.6469, 0.43], ["O", 0.9763, 0.1334, 0.0069], ["O", 0.6153, 0.5553, 0.8912], ["O", 0.7878, 0.2616, 0.9714], ["O", 0.312, 0.3016, 0.5534], ["Ga", 0.4866, 0.5626, 0.7747], ["Nb", 0.7977, 0.0026, 0.2518], ["O", 0.475, 0.4037, 0.7491], ["Ga", 0.7356, 0.3938, 0.9056], ["Ga", 0.411, 0.7406, 0.1636], ["O", 0.9098, 0.1122, 0.6523]]}, "run_times": ["r²SCAN and HSE06 on the channel's crystal in our DFT code (8 atoms): 26 s on 16 vCPUs (Intel Xeon).", "melt, quench and vibrations of the glass with PET-MAD, 6 runs (120 atoms): 2,551 to 3,313 s each on 4 vCPUs (AMD EPYC).", "r²SCAN relaxation of the glass in our DFT code, 6 runs (120 atoms): 232 to 789 s each on 16 vCPUs (AMD EPYC, Intel Xeon).", "levels of the glass in our DFT code, once with HSE06 and twice with dielectric-dependent PBE0, 6 runs (120 atoms): 422 to 808 s each on 16 vCPUs (AMD EPYC, Intel Xeon).", "melt and quench of the insulator on the channel with PET-MAD, 10 runs (234 atoms): 780 to 1,515 s each on 16 vCPUs (AMD EPYC, Intel Xeon).", "r²SCAN relaxation of the stack in our DFT code, 10 runs (234 atoms): 126 to 270 s each on 16 vCPUs (AMD EPYC, Intel Xeon)."]}